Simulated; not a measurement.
{"formula": "Y2CoRu3", "space_group": "R-3m", "property": "orbital make-up of the electronic states", "method": {"name": "r²SCAN, with Löwdin's projections of the states", "program": "our DFT code", "known_error": "In our tests on 61 crystals, our DFT code and VASP agreed within 0.05 eV on a centre and 1 point on a share nine times in ten, but another choice of orbitals often changes a share by 10 to 60% of itself, and typically moves a centre by 0.1 eV, or by 0.3 for an early metal's d and 0.7 for a metal's p."}, "notes": ["Our DFT code projects the states on free atoms' orbitals, made orthogonal by Löwdin's method, and our own script averages over energy, so counts and shares are approximate.", "A shell's centre is the mean energy of the middle 80% of its filled states, over all its element's atoms, and its marks are the means around their 10% and 90% points. Its count includes its share of the bonds, so a formally empty shell has one too.", "Energies are from the Fermi level, and states are counted down to −12 eV, or −17 for Y 4d. A shell may have gaps between its marks, so its centre is a mean and needn't be a level. Weight in a distant band can pull a mark far out, and the centre too.", "Densities of states are of both spins, and are converged to about 5%, except beside narrow peaks and in dips. Those at the Fermi level are averaged over about 0.1 eV, so beside a steep edge they take in its tail.", "The rest of the states lies in shells that aren't named, such as most elements' outer s, or in no orbital, as between the atoms. Most metals' empty p shells aren't projected on, so their neighbours' counts and shares take in part of that weight.", "The d shell of Y is wide enough to take in part of the neighbours' states, so its weight in the filled states and at the Fermi level can be too high.", "The remaining notes are on the crystal's structure and ground state.", "r²SCAN puts the magnetic metals Cr, Fe and Co too low in energy beside many of their compounds, so one that has been made can seem unstable, most of all where that element is among its competing phases.", "r²SCAN can give a metal moments that are too large, or that the real one lacks, and can choose the wrong order."], "values": {"filled_shells": {"Y 4d": {"electrons_per_atom": 2.1, "centre_eV": -2.3, "lower_mark_eV": -4.2, "upper_mark_eV": -0.6}, "Co 3d": {"electrons_per_atom": 7.7, "centre_eV": -2.24, "lower_mark_eV": -3.9, "upper_mark_eV": -0.6}, "Ru 4d": {"electrons_per_atom": 7.3, "centre_eV": -2.47, "lower_mark_eV": -4.3, "upper_mark_eV": -0.6}}, "states_at_the_fermi_level_per_eV_per_atom": 0.66, "mean_states_per_eV_per_atom_in_ranges_from_the_fermi_level": {"−1.5 to 0 eV": 1.17, "−0.3 to 0 eV": 0.86, "0 to 0.3 eV": 0.68, "0 to 1.5 eV": 0.89}, "shares_at_the_fermi_level_percent": {"Ru 4d": 63, "Co 3d": 17, "Y 4d": 12, "the rest": 8}, "states_at_the_fermi_level_per_eV_per_atom_of_its_element": {"Y 4d": 0.24, "Co 3d": 0.67, "Ru 4d": 0.84}}, "structure": {"cell": {"a": 5.273, "c": 12.816}, "sites": [["Y", "6c", 0, 0, 0.3756], ["Co", "3a", 0, 0, 0], ["Ru", "9d", 0.5, 0, 0.5]], "relaxed_in": "r²SCAN", "starting_structure": "a calculated one from the Materials Project"}, "ground_state": {"method": "r²SCAN", "program": "our DFT code", "energy_above_hull_meV_per_atom": 12, "magnetic_order": "ferromagnetic"}, "notes_on_the_results": {"notes": ["Within 1.5 eV of the Fermi level the density of states, per eV and atom and averaged over about 0.1 eV, is highest (1.41) at −1.25 eV. Within 1.5 eV of the Fermi level it is lowest (0.63) at +0.05 eV."]}, "run_times": {"this_property": ["Our DFT code, r²SCAN single point with density of states (6 atoms, 8×8×8 k-mesh, 15×15×15 k-mesh for the density of states, spin-polarised): 29 s on 16 vCPUs (AMD EPYC)."]}}